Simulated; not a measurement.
{"formula": "ZrSiS", "space_group": "P4/nmm", "property": "the optical frequencies, with the atoms that move in each", "method": {"name": "lattice dynamics at Γ, starting from the crystal as relaxed in LDA", "program": "our DFT code", "run_in": "LDA", "as_run": ["Our DFT code calculated the vibrations at Γ by perturbation theory in LDA, for the relaxed crystal."], "in_general": "The harmonic frequencies at the zone centre of the primitive cell are calculated in the ground state's own method and magnetic order, for a metal or an insulator. They leave out the longitudinal shift, anharmonicity and the rest of the zone, so they can't show that a crystal is stable. Against 15 or more crystals' measurements, r²SCAN's and HSE06's highest frequency was typically 2 or 3% off, more if soft. Our DFT code gives the force constants, or VASP the forces on displaced atoms, from which our own scripts take them. The scripts impose the crystal's symmetry and the acoustic sum rule, and find the modes."}, "notes": ["Our DFT code calculated the vibrations at Γ by perturbation theory in LDA, for the relaxed crystal."], "values": {"lowest_optical_vibration_at_Γ_in_cm⁻¹": 136, "highest_vibration_at_Γ_without_the_longitudinal_shift_in_cm⁻¹": 366}, "structure": {"origin_choice": 2, "cell": {"a": 3.499, "c": 7.97}, "sites": [["Zr", "2c", 0.25, 0.25, 0.2713], ["Si", "2a", 0.75, 0.25, 0], ["S", "2c", 0.25, 0.25, 0.6204]], "relaxed_in": "LDA", "starting_structure": "a measured one from the Crystallography Open Database"}, "notes_on_the_results": {"notes": ["Optical vibrations at Γ in cm⁻¹, each with the element that has the largest share of its kinetic energy: 136 (×2, 82% Zr), 199 (×2, 78% Si), 212 (84% Zr), 283 (78% S), 296 (×2, 63% S), 297 (84% S), 308 (100% Si), 329 (×2, 77% S), 349 (73% Si), 366 (×2, 90% Si).", "Each element's frequency in cm⁻¹, if one of its atoms moved in every primitive cell, all in step, with the other atoms held, as a root mean square over sites and directions: Zr 195, Si 294 and S 276. That leaves out the forces between an atom and its own copies, the nearest 3.5 Å away, so an atom that moved alone could be far faster. The root mean square of all the frequencies at Γ, with the three acoustic ones as zero, is 259 cm⁻¹."]}, "run_times": {"this_calculation": ["Our DFT code, LDA DFPT Γ-point phonons with their ground state (6 atoms, 968 k-points): 86 s on 16 vCPUs (Intel Xeon)."]}}